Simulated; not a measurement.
{"compound": "Al2(C11H21N3Si2)2(Me)2", "formula": "C24H48Al2N6Si4", "g_per_mol": 587.0, "ligands_with_charges_guessed_from_their_bond_lengths": {"C11H21N3Si2": "C[Si](C)(C)N=c1cccc([N-][Si](C)(C)C)[n-]1, bound by 3 N to 2 metal atoms", "Me": "[CH3-], bound by 1 C"}, "crystal": "The start is a measured structure (at 100 K, Bawari et al., 2018, doi:10.1039/c8cc05154b; COD 7121975). As it's used here, it's in P2_1/c and is made of molecules, with 2 C24H48Al2N6Si4 in a primitive cell.", "method": "Plane-wave PAW DFT in VASP 6.6.1, at 520 eV, without spin–orbit coupling. rev-vdW-DF2 relaxed the crystal, with its cell and in its starting symmetry unless a mode at Γ proved clearly unstable, and the free molecule. r²SCAN-D4, r²SCAN+rVV10 and, in all but the dearest crystals, PBE0-D4 are single points on those structures. The compound is taken to stay this crystal and to evaporate whole: melting, other crystal forms, the loss of a ligand and decomposition weren't calculated, so a value doesn't show that it can be sublimed. Each molecule is in a cube that keeps it over 9 Å from its images, with a dipole correction. The crystal's k-mesh is 2×2×2 for its energies, in a primitive cell of 11.6×12.6×12.8 Å, and repeats over at least 10.5 Å for its relaxation. PBE0's exact exchange is cut off at 7 Å in both phases. No other size of molecule was tried in the vapour. Every method shares rev-vdW-DF2's harmonic vibrations. The crystal has no thermal expansion or disorder, which overstates the entropy of sublimation and the pressure. The gas is ideal, with one conformer and any mirror image. Above its melting point the real pressure is the liquid's, which is lower. The vibrations come from finite differences, of 0.007 Å in the gas and 0.007 Å in the crystal, in a cell of 168 atoms at one k-point, with Phonopy and no dipole–dipole correction. Imaginary modes count as real, and none as under 8 cm⁻¹. By our own approximation, each group that can turn has a weak further spring, so that its entropy tends to a free rotor's and doesn't grow without limit.", "known_errors": ["In a check against measurements, rev-vdW-DF2 met our marks for enthalpies and temperatures, but missed our mark for changes between like compounds. They're mostly halides, carbonyls, cyclopentadienyls and β-diketonates, with no amide or alkoxide. Some vibrations, single points and gases' shapes were redone after its first scores.", "On 69 measured crystals the enthalpy's mean error was 13% in rev-vdW-DF2, 13% in r²SCAN-D4, 19% in r²SCAN+rVV10 and 11% in PBE0-D4, with biases of +8%, +3%, +17% and +3%. Part of that is the measurements', as two of one compound differ by 13% on average, in the 39 that have several. In rev-vdW-DF2 the change between 92 like pairs was off by 14 kJ/mol (81% of its mean size), with the right sign in 40 of the 53 changes of 10 kJ/mol or more.", "On 29, the kelvins at which a measured pressure is reached were off by 8%, 12%, 8% and 12%, in that order of methods, and the pressures by a mean 1.0, 1.6, 1.0 and 1.7 powers of ten. For the 16 metal-organics, hypothetical packings included, log10 of the calculated pressure over the measured one averaged +1.2, +1.9, +0.1 and +2.4, and 9 M(acac)3's entropies of sublimation were 12 to 20% too high, which r²SCAN+rVV10's high enthalpies offset.", "Hypothetical packings were off by 24% in 25 enthalpies and 15% in 6 temperatures, in rev-vdW-DF2. The worst temperature, ZrBr4's, was off by -44%.", "A second DFT program, our DFT code, repeated 44 early crystals' static energies on the same structures. It differed by a mean 1.5% in r²SCAN+rVV10, but was always lower in rev-vdW-DF2: by 4 to 7% for compounds with carbon, and by up to 18% for halides.", "In small crystals, 680 eV (six tested) or finer grids (five) moved the static energies by 0.6% at most. Another 3 Å on the least vacuum and the mesh's least repeat (eleven) moved them by up to 0.3%, or 2% in SbI3. A larger cell for the vibrations moved six crystals' entropies by up to 1.6%, and their lowest optical modes by up to 7%, but in 39 whose first cell had forces of over 0.04 eV/Å it moved the entropy by up to 6%, and in 17 of those a low mode by 10 to 58%. ", "For a random 30 early molecules of over 35 atoms, a longer search of the gas's shapes, from another seed, gained at most 0.6 kJ/mol (0.3% of the static energy). "], "spin": {"net_unpaired_electrons": "0", "about": "No other spin of the crystal's own molecule was calculated. The monomer's spin was chosen separately."}, "sublimation": [{"change": "Al2(C11H21N3Si2)2(Me)2, crystal → Al2(C11H21N3Si2)2(Me)2, gas", "static_energy_kJ_per_mol": {"rev-vdW-DF2": 167.1, "r²SCAN-D4": 149.5, "r²SCAN+rVV10": 167.6, "PBE0-D4": 146.2, "range": "21.4 kJ/mol, 14% of their mean size"}, "enthalpy_at_298_K_kJ_per_mol": {"rev-vdW-DF2": 164.5, "r²SCAN-D4": 146.8, "r²SCAN+rVV10": 164.9, "PBE0-D4": 143.6, "range": "21.3 kJ/mol, 14% of their mean size"}, "entropy_at_298_K_and_1_bar_J_per_mol_K": 268, "zero_point_change_kJ_per_mol": -2.0}, {"change": "1/2 Al2(C11H21N3Si2)2(Me)2, crystal → AlC12H24N3Si2 (the monomer), gas", "static_energy_kJ_per_mol": {"rev-vdW-DF2": 329.2, "r²SCAN-D4": 333.9, "r²SCAN+rVV10": 343.8, "PBE0-D4": 336.5, "range": "14.6 kJ/mol, 4% of their mean size"}, "enthalpy_at_298_K_kJ_per_mol": {"rev-vdW-DF2": 323.1, "r²SCAN-D4": 327.9, "r²SCAN+rVV10": 337.8, "PBE0-D4": 330.4, "range": "14.7 kJ/mol, 4% of their mean size"}, "entropy_at_298_K_and_1_bar_J_per_mol_K": 265, "zero_point_change_kJ_per_mol": -7.0}], "vapour_pressure_over_the_crystal": {"°C": [25, 200, 250, 300], "log10_Pa": {"r²SCAN-D4": [-6.7, 2.7, 4.2, 5.5], "r²SCAN+rVV10": [-9.9, 0.7, 2.4, 3.8], "PBE0-D4": [-6.1, 3.1, 4.6, 5.8]}, "K_at_which_it_is_133_Pa_(1_Torr)": {"rev-vdW-DF2": 512, "r²SCAN-D4": 456, "r²SCAN+rVV10": 514, "PBE0-D4": 446, "range": "68 K, 14% of their mean size"}, "share_of_the_molecules_there": {"Al2(C11H21N3Si2)2(Me)2": {"rev-vdW-DF2": 1.0, "r²SCAN-D4": 1.0, "r²SCAN+rVV10": 1.0, "PBE0-D4": 1.0}, "AlC12H24N3Si2 (the monomer)": {"rev-vdW-DF2": 4.9e-17, "r²SCAN-D4": 1.3e-21, "r²SCAN+rVV10": 2e-18, "PBE0-D4": 9.2e-23}}}, "parts_of_the_first_static_energy_kJ_per_mol": {"parting_the_rigid_molecules_in_rev-vdW-DF2": 173.9, "their_relaxing_in_the_gas_in_rev-vdW-DF2": -6.8, "the_D4_term_of_r²SCAN-D4": 111.1, "the_D4_term_of_PBE0-D4": 172.3}, "in_rev-vdW-DF2": {"mean_bonds_Å": {"measured": {"Al–N": 1.901, "Al–C": 1.944}, "relaxed_crystal": {"Al–N": 1.911, "Al–C": 1.964}, "gas": {"Al–N": 1.912, "Al–C": 1.961}}, "crystal": {"density_g_per_cm3": 1.157, "short_contacts_between_molecules_Å": {"C···H": 2.84, "H···H": 2.35, "C···C": 3.56}, "lowest_optical_modes_at_Γ_cm-1": "25 30 32 33 35 37 41 45 45 48 52 53", "space_group": "P2_1/c", "hall_symbol": "-P 2ybc", "cell_Å_and_degrees": [11.59, 12.598, 12.793, 90.0, 115.628, 90.0], "fractional_sites": "Si 0.4294 0.2112 0.0100; Si 0.0399 0.3993 0.7856; Al 0.3409 0.4603 0.9881; N 0.3681 0.5451 0.8725; N 0.4507 0.3459 0.0528; N 0.1994 0.4405 0.8399; C 0.6156 0.3252 0.2548; C 0.2654 0.6422 0.6609; C 0.5646 0.3743 0.1454; C 0.1947 0.5625 0.6816; C 0.5918 0.1490 0.0555; C 0.3370 0.1343 0.0751; C 0.3416 0.2060 0.8475; C 0.0283 0.3179 0.9032; C 0.9911 0.3185 0.6494; C 0.9307 0.5174 0.7536; C 0.3131 0.5478 0.1023; C 0.2483 0.5140 0.7914; H 0.5614 0.2629 0.2728; H 0.2262 0.6807 0.5760; H 0.1009 0.5386 0.6159; H 0.6543 0.2014 0.0333; H 0.5818 0.0736 0.0085; H 0.6403 0.1325 0.1491; H 0.3972 0.1120 0.1660; H 0.2984 0.0601 0.0268; H 0.2555 0.1805 0.0739; H 0.2384 0.2198 0.8164; H 0.3545 0.1270 0.8167; H 0.3782 0.2659 0.8067; H 0.0647 0.3624 0.9857; H 0.0824 0.2431 0.9187; H 0.9276 0.2974 0.8797; H 0.8967 0.2819 0.6266; H 0.9837 0.3678 0.5756; H 0.0596 0.2544 0.6595; H 0.9430 0.5733 0.6929; H 0.8298 0.4918 0.7147; H 0.9492 0.5614 0.8338; H 0.4046 0.5714 0.1746; H 0.2583 0.5044 0.1410; H 0.2594 0.6210 0.0631"}, "gas": {"Al2(C11H21N3Si2)2(Me)2": {"search": "The learned potential OrbMol-v2 relaxed 32 shaken starts, with any groups turned, and no other isomer tried. DFT relaxed the shape that it has in the crystal's start, and the potential's lowest. They ended within 0.3 kJ/mol.", "ligand_atoms_at_bonding_distance": "Al has 1 C and 3 N (×2)", "dipole_D": 0.0, "symmetry_within_0.3_Å": {"symmetry_number": 1}, "lowest_modes_cm-1": "20 22 28 32 35 44 47 48 52 59 63 69", "structure_Å": "Si 0.098 3.364 1.495; Si -0.098 -3.364 -1.495; Si 2.268 3.412 -2.848; Si -2.268 -3.412 2.848; Al 1.414 1.101 -0.502; Al -1.414 -1.101 0.502; N 0.120 0.322 -1.745; N -0.120 -0.322 1.745; N 0.713 1.762 1.092; N -0.713 -1.762 -1.092; N 1.270 2.219 -2.052; N -1.270 -2.219 2.052; C 1.155 0.855 3.358; C -1.155 -0.855 -3.358; C -0.920 0.184 -4.263; C 0.920 -0.184 4.263; C 0.598 0.781 2.070; C -0.598 -0.781 -2.070; C -0.137 1.288 -3.935; C 0.137 -1.288 3.935; C -0.536 4.197 -0.062; C -1.346 3.168 2.685; C 1.419 4.456 2.277; C -1.419 -4.456 -2.277; C 0.536 -4.197 0.062; C 1.346 -3.168 -2.685; C 3.328 4.164 -1.493; C 1.250 4.755 -3.684; C 3.365 2.573 -4.125; C -3.328 -4.164 1.493; C -1.250 -4.755 3.684; C -3.365 -2.573 4.125; C 3.026 0.007 -0.281; C -3.026 -0.007 0.281; C 0.406 1.337 -2.638; C -0.406 -1.337 2.638; H 1.779 1.707 3.624; H -1.779 -1.707 -3.624; H -1.362 0.126 -5.261; H 1.362 -0.126 5.261; H 0.059 2.081 -4.654; H -0.059 -2.081 4.654; H 0.270 4.464 -0.759; H -1.063 5.125 0.218; H -1.246 3.552 -0.603; H -2.140 2.553 2.231; H -1.778 4.155 2.920; H -1.051 2.696 3.634; H 1.721 4.087 3.270; H 1.049 5.487 2.406; H 2.323 4.500 1.649; H -1.721 -4.087 -3.270; H -1.049 -5.487 -2.406; H -2.323 -4.500 -1.649; H -0.270 -4.464 0.759; H 1.063 -5.125 -0.218; H 1.246 -3.552 0.603; H 1.778 -4.155 -2.920; H 1.051 -2.696 -3.634; H 2.140 -2.553 -2.231; H 3.889 3.386 -0.947; H 2.724 4.724 -0.762; H 4.065 4.864 -1.919; H 0.652 4.363 -4.522; H 0.556 5.238 -2.978; H 1.914 5.535 -4.092; H 2.769 2.047 -4.888; H 4.005 3.304 -4.644; H 4.021 1.829 -3.644; H -3.889 -3.386 0.947; H -2.724 -4.724 0.762; H -4.065 -4.864 1.919; H -1.914 -5.535 4.092; H -0.652 -4.363 4.522; H -0.556 -5.238 2.978; H -2.769 -2.047 4.888; H -4.005 -3.304 4.644; H -4.021 -1.829 3.644; H 2.840 -0.857 0.382; H 3.858 0.576 0.168; H 3.384 -0.392 -1.245; H -3.858 -0.576 -0.168; H -3.384 0.392 1.245; H -2.840 0.857 -0.382"}, "AlC12H24N3Si2 (the monomer)": {"search": "The learned potential OrbMol-v2 relaxed 32 shaken starts, with its groups turned and its ligands swung about the metal. DFT relaxed the shape that it has in the crystal's start, and the potential's lowest. They ended within 0.3 kJ/mol. The potential then pulled loose donor atoms onto the metal, and searched again if that helped. DFT relaxed the result, which gained under 0.3 kJ/mol, if anything. A longer search with the potential, from another seed, then proposed a form. DFT relaxed that, which gained under 0.3 kJ/mol, if anything.", "net_unpaired_electrons": 0, "ligand_atoms_at_bonding_distance": "Al has 1 C and 2 N", "dipole_D": 5.22, "symmetry_within_0.3_Å": {"symmetry_number": 1}, "lowest_modes_cm-1": "23 24 33 38 53 58 71 79 107 121 126 134", "structure_Å": "Si 2.469 -1.772 2.738; Si -2.330 1.669 -2.586; Al -0.659 -1.037 -1.372; N 1.421 -1.322 1.447; N 0.056 -0.109 0.033; N -1.314 0.668 -1.574; C 0.991 1.089 1.864; C 0.341 2.213 1.422; C 0.878 -0.180 1.165; C -0.485 2.224 0.259; C -0.744 -2.769 -2.228; C -0.604 1.033 -0.415; C 1.655 -1.545 4.429; C 4.096 -0.811 2.702; C 2.858 -3.597 2.513; C -2.946 0.526 -3.942; C -1.338 3.080 -3.327; C -3.778 2.347 -1.601; H 1.613 1.127 2.759; H 0.457 3.145 1.982; H -0.992 3.128 -0.073; H 0.263 -3.102 -2.525; H -1.383 -2.751 -3.123; H -1.142 -3.524 -1.532; H 0.704 -2.099 4.478; H 2.306 -1.922 5.235; H 1.434 -0.487 4.644; H 3.945 0.267 2.868; H 4.788 -1.176 3.479; H 4.594 -0.931 1.727; H 3.343 -3.773 1.540; H 3.529 -3.972 3.302; H 1.934 -4.196 2.536; H -3.527 -0.315 -3.529; H -2.112 0.111 -4.530; H -3.603 1.067 -4.641; H -1.971 3.705 -3.979; H -0.913 3.733 -2.550; H -0.502 2.699 -3.934; H -3.443 2.973 -0.760; H -4.431 2.966 -2.239; H -4.389 1.531 -1.185"}}}, "run_times": ["r²SCAN single point on a molecule, to choose its spin, in VASP (84 atoms): 83 s on 32 vCPUs (AMD EPYC).", "rev-vdW-DF2 relaxation of a crystal and its cell in VASP (168 atoms): 693 s on 16 vCPUs (AMD EPYC).", "rev-vdW-DF2 force constants of a crystal by finite differences in VASP, 3 runs (168 atoms): 4,029 to 4,674 s each on 16 vCPUs (AMD EPYC).", "phonons and free energies from the force constants, in Phonopy (168 atoms): 5 s on 4 vCPUs (AMD EPYC).", "single points on a crystal, up to r²SCAN+rVV10, in VASP (168 atoms): 867 s on 16 vCPUs (AMD EPYC).", "single points on a crystal, up to PBE0, in VASP (168 atoms): 7,647 s on 32 vCPUs (AMD EPYC).", "rev-vdW-DF2 single point on a molecule in its crystal's shape, in VASP (84 atoms): 271 s on 32 vCPUs (Intel Xeon).", "a search of a molecule's shapes, with the learned potential OrbMol-v2, 7 runs (42 to 84 atoms): 81 to 316 s each on 8 vCPUs (AMD EPYC, Intel Xeon).", "rev-vdW-DF2 relaxation of a molecule in VASP, 2 runs (84 atoms): 1,861 to 2,530 s each on 32 vCPUs (AMD EPYC).", "rev-vdW-DF2 force constants of a molecule by finite differences in VASP, 12 runs (84 atoms): 1,151 to 2,294 s each on 32 vCPUs (AMD EPYC, Intel Xeon).", "single points on a molecule, up to r²SCAN+rVV10, in VASP (84 atoms): 822 s on 32 vCPUs (AMD EPYC).", "single points on a molecule, up to PBE0, in VASP (84 atoms): 663 s on 32 vCPUs (Intel Xeon).", "r²SCAN single point on a molecule, to choose its spin, in VASP, 2 runs (42 atoms): 76 to 92 s each on 16 vCPUs (AMD EPYC, Intel Xeon).", "rev-vdW-DF2 relaxation of a molecule in VASP, 8 runs (42 atoms): 594 to 4,977 s each on 16 vCPUs (AMD EPYC, Intel Xeon).", "single points on a molecule, up to r²SCAN+rVV10, in VASP, 2 runs (42 atoms): 389 to 2,562 s each on 16 vCPUs (Intel Xeon).", "rev-vdW-DF2 force constants of a molecule by finite differences in VASP, 5 runs (42 atoms): 2,105 to 2,737 s each on 16 vCPUs (AMD EPYC, Intel Xeon).", "single points on a molecule, up to PBE0, in VASP (42 atoms): 553 s on 16 vCPUs (Intel Xeon)."]}